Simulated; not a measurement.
{"formula": "KAu(IO3)4", "space_group": "C2", "property": "point defect", "of": {"defect": "interstitial H"}, "method": {"name": "DD-RSH-CAM supercell at one k-point, with the atoms held where r²SCAN left them after a search in PBEsol, and corrected for its size", "program": "VASP 6.6.1, with our DFT code for the band gap and the permittivities, and pydefect 0.10.1 for the correction"}, "notes": ["Charges from +1 to −1 were calculated, in a supercell of 72 atoms whose images lie 10.0 Å apart. There, at one mean-value k-point, away from Γ, VASP relaxed twelve defect structures with PBEsol, and then, with r²SCAN, the best at each charge that the defect held. A relaxation stops, often at its first step in the second functional, once it is predicted to gain under 4 meV more in the first or 8 meV in the second, and that gain is counted. One that runs out of steps may have up to 50 meV left. The size correction (after Kumagai and Oba) uses a static permittivity of 6.8 to 11.2 by axis.", "Only its likeliest places were calculated, so a lower one may have been missed. Only the nearest neighbours are listed, so longer bonds may be left out.", "The remaining notes are on the crystal's structure and ground state.", "In our tests on compounds of Rh, Ir, Pd, Pt or Au with oxygen or a halogen, the gap in r²SCAN was typically 30 to 50% narrower than HSE06's, which may itself be too wide."], "caution": "Some of these results are doubtful; see the notes after them.", "values": {"host_band_gap_eV": 5.06, "stable_charges": [1, 0], "further_charges_may_be_stable": true, "transition_levels": [{"charges": "+1/0", "above_valence_band_eV": 3.24, "below_conduction_band_eV": 1.82}]}, "structure": {"cell": {"a": 13.477, "b": 5.485, "c": 8.373, "beta": 108.96}, "sites": [["K", "2a", 0, -0.008, 0], ["Au", "2b", 0, 0.8187, 0.5], ["I", "4c", 0.1533, 0.506, 0.3423], ["I", "4c", 0.1786, 0.5553, 0.8341], ["O", "4c", 0.0263, 0.4297, 0.1983], ["O", "4c", 0.1029, 0.8366, 0.7308], ["O", "4c", 0.1177, 0.82, 0.4043], ["O", "4c", 0.15, 0.3466, 0.5291], ["O", "4c", 0.1984, 0.1473, 0.1888], ["O", "4c", 0.1962, 0.6819, 0.0409]], "relaxed_in": "r²SCAN", "starting_structure": "a calculated one from the Materials Project"}, "ground_state": {"method": "r²SCAN", "program": "our DFT code", "energy_above_hull_meV_per_atom": 0, "magnetic_order": "none"}, "notes_on_the_results": {"notes": ["VASP then ran DD-RSH-CAM on four of the defect's structures and on the perfect cell, with the atoms held. Those are the states that were stable in r²SCAN or might become so, and the hybrid hasn't tested any other charge. The valence-band top is the perfect cell's highest level, moved by r²SCAN's step from its k-point to the true top, and the gap of 5.1 eV is DD-RSH-CAM's by our DFT code. These values leave out spin–orbit coupling, which widens the ground state's gap by 0.02 eV. DD-RSH-CAM's share of exact exchange falls from 100% at short range to 25% at long range, which is the inverse of the crystal's electronic permittivity, and is half way between at 0.4 Å. Where a band edge is made of d levels whose shell isn't full, DD-RSH-CAM's gap can be far too wide: by 1 to 3 eV in the monoxides from MnO to NiO (Liu et al., 2020, J. Phys.: Condens. Matter 32, 015502). In our tests it is 0.7 eV too wide in TiO₂, whose shell is empty, and in LiCoO₂, whose cobalt has no moment, it is 6.5 eV where HSE06 gives 4.2.", "As the Fermi level rises through the gap, the defect's charge goes from +1 to 0. (+1/0) lies 3.24 eV above the valence-band top and 1.82 eV below the conduction-band bottom. No negative state was found to be stable in the gap (but no starting structure put a second electron into the first one's distortion).", "Counting from the valence-band top, the study from r²SCAN's energies, in HSE06's gap of 3.7 eV, has (+1/0) at 2.50 eV. That puts (+1/0) 1.24 eV below HSE06's conduction-band bottom. That study's energy at a charge of 0 isn't plain r²SCAN's, whose self-interaction tends to spread a carrier. The trapped electron's energy is taken from its orbital, as calculated in the same structure without that carrier. Not all of that study's levels are settled.", "At a charge of +1, it has 1 O at 1.03 Å. At a charge of 0, with one unpaired electron and 57% of the atoms' spin on one Au, it has 1 O at 1.02 Å.", "At a charge of 0, DD-RSH-CAM leaves a force of 1.0 eV/Å, net of any in the perfect cell, on an atom, so that state might gain up to some tenths of an eV by relaxing. With self-interaction taken out, the study in r²SCAN traps an electron 1.24 eV from the conduction-band bottom, at a charge of 0. Methods can differ by half an eV or more on such a carrier, even on one structure.", "Another form of this crystal is 2 meV per atom lower, so this one may be unstable to a distortion that this supercell can't hold."], "on_the_method": {"known_error": "This sort of defect wasn't checked systematically, but donors' levels deeper than 0.1 eV were 0.4 eV from measured ones on average, and anion vacancies' 0.2 eV."}}, "run_times": {"this_property": ["Our DFT code, r²SCAN DFPT permittivity and Born charges with their ground state (18 atoms, 50 k-points, further k-points of its own for the field's response): 20 s on 16 vCPUs (Intel Xeon).", "Our DFT code, RPA@r²SCAN dielectric matrix at one q-point with its ground state (18 atoms, 3 k-points, 1,221 empty bands, 150 eV screening cutoff): 43 s on 16 vCPUs (Intel Xeon).", "Our DFT code, DD-RSH-CAM single point (18 atoms, 36 k-points): 2.2 min on 16 vCPUs (Intel Xeon).", "Our DFT code, DD-RSH-CAM's screened stand-in single point with band energies (18 atoms, 36 k-points, bands at 3 k-points): 3.9 min on 16 vCPUs (Intel Xeon).", "Our DFT code, r²SCAN single point (18 atoms, 36 k-points): 22 s on 4 vCPUs (Intel Xeon).", "Our DFT code, HSE06 single point with band energies (18 atoms, 36 k-points, bands at 3 k-points): 4.1 min on 16 vCPUs (Intel Xeon).", "Our DFT code, r²SCAN single point with band energies (18 atoms, 72 k-points, bands at 4 k-points): 38 s on 4 vCPUs (Intel Xeon).", "Our DFT code, r²SCAN DFPT Γ-point phonons, permittivity and Born charges with their ground state (18 atoms, 50 k-points, further k-points of its own for the field's response): 96 s on 16 vCPUs (Intel Xeon).", "pydefect, finite-size charge corrections, 18 runs: 2 to 4 s each on 4 vCPUs, summing to 47 s.", "Its runs, timed or not, include those on the perfect crystal, and the semilocal search for the defect's structures."]}}